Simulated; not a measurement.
{"formula": "TiRuO4", "space_group": "Cmmm", "property": "altermagnetism and spin splitting", "method": {"name": "r²SCAN", "program": "dft", "known_error": "Its classing of a given order agreed with a second analysis for all 137 antiferromagnets in our tests, so it is as sure as the calculated order and structure."}, "notes": ["These values belong to the calculated collinear order, which may well not be the real one, and another order would have others.", "The remaining notes are on the crystal's structure and ground state.", "Without a U, r²SCAN can turn an insulating oxide or halide with moments into a metal.", "r²SCAN can give a metal moments that are too large, or that the real one lacks, and can choose the wrong order."], "caution": "The crystal's structure or ground state is in some doubt; see the notes after the results.", "structure": {"cell": {"a": 6.427, "b": 6.457, "c": 3.051}, "sites": [["Ti", "2a", 0, 0, 0], ["Ru", "2c", 0.5, 0, 0.5], ["O", "4h", 0.1941, 0, 0.5], ["O", "4i", 0, 0.3041, 0]], "relaxed_in": "r²SCAN", "starting_structure": "a calculated one from the Alexandria database"}, "values": {"is_altermagnet": false, "largest_spin_moment_within_a_sphere_μB": 1.05}, "ground_state": {"method": "r²SCAN", "program": "dft", "energy_above_hull_meV_per_atom": 62, "magnetic_order": "antiferromagnetic"}, "notes_on_the_results": {"notes": ["In the calculated order, spins are opposed in all of the Ru–Ru pairs at 3.05 Å. The real crystal's pattern can be another.", "It isn't an altermagnet, since a translation takes one spin's atoms to the other's, which makes the two spins' bands the same at every k-point. None of the orders that were searched is one.", "The remaining notes are on the crystal's structure and ground state.", "Against the structure on which the magnetic orders were first compared, the lowest one's relaxation strains the crystal by up to 3.0%.", "The ground state leaves out spin–orbit coupling, which is strong on Ru, and can change or remove the moments, and with them the order and any gap."]}}